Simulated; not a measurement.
{"formula": "K2SeO4", "space_group": "Fddd", "property": "electric field gradients and quadrupole couplings", "method": {"name": "r²SCAN", "program": "dft", "known_error": "In our tests on 74 crystals, 83 quadrupole couplings of various elements lay typically 10% from the measured ones, and within 25% four times in five, though small ones can be far off."}, "notes": ["The gradients are for atoms at rest. Vzz is the tensor's principal value of largest size. A coupling is the size of eQVzz/h, for the isotope's tabulated quadrupole moment Q (Stone, IAEA, INDC(NDS)-0833, 2021).", "The remaining notes are on the crystal's structure and ground state.", "The gap in r²SCAN is typically 20 to 30% too narrow, by our tests."], "structure": {"origin_choice": 2, "cell": {"a": 6.675, "b": 10.933, "c": 14.042}, "sites": [["K", "16f", 0.125, 0.4433, 0.125], ["Se", "8a", 0.125, 0.125, 0.125], ["O", "32h", 0.0178, 0.2859, 0.4412]], "relaxed_in": "r²SCAN", "starting_structure": "a guess, made by putting other elements into another crystal's structure, and relaxing or resizing it with learned potentials"}, "values": {"sites": {"K": {"Vzz_1e21_V_per_m2": -1.95, "asymmetry": 0.62, "Vzz_axis": "at 21° to its shortest bond (to O)", "isotope": "39K", "quadrupole_coupling_size_MHz": 2.84, "highest_NQR_line_MHz": 1.51}, "Se": {"Vzz_1e21_V_per_m2": 0.76, "asymmetry": 0.33}, "O": {"Vzz_1e21_V_per_m2": 17.0, "asymmetry": 0.04, "isotope": "17O", "quadrupole_coupling_size_MHz": 10.5, "highest_NQR_line_MHz": 3.15}}}, "ground_state": {"method": "r²SCAN", "program": "dft", "energy_above_hull_meV_per_atom": 14, "magnetic_order": "none"}, "notes_on_the_results": {"notes": ["The remaining notes are on the crystal's structure and ground state.", "The crystal lies 14 meV per atom above another structure of this formula, a measured one (COD 2106358) in space group Pnma."]}, "run_times": {"this_property": ["r²SCAN single point with electric field gradients (14 atoms, 189 k-points): 26 s on 4 vCPUs (Intel Xeon)."]}}